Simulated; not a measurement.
{"formula": "SrThNb2O8", "space_group": "I-4", "property": "relaxed structure and formation energy", "method": {"name": "r²SCAN", "program": "our DFT code", "known_error": "On oxides and halides in our tests, it missed measured formation enthalpies by 0.07 eV per atom and volumes by 1% on average. Its competing phases and elements may have used any of our builds. Put on one zero, their energies agreed within 0.13 meV per atom in nine of ten, but about one magnetic run in fifty ended in another state."}, "notes": ["A learned potential took the relaxation's first steps, and DFT finished it. No distortion of lower symmetry was looked for, except any that an order of spins or orbitals brings, so the crystal may be unstable against one.", "The values with spin–orbit coupling rest on a further run, with no atom moved. All the others leave it out. In our tests on ThN and ThTe, the coupling raised the formation energy by 0.01 eV per atom in our DFT code, but by 0.06 and 0.03 in VASP.", "The hull is built from a list of measured and predicted phases of these elements, in the same method. Most of those were relaxed by a learned potential and then loosely by DFT, which in a few left the potential's cell as it was.", "In our tests the cohesive energies of 22 transition metals missed by 0.4 eV per atom on average, and a compound carries its elements' errors in proportion.", "In our tests the cohesive energies of Th to Cm missed by up to 1 eV per atom.", "A label such as Nb1 counts that element's sites, in the structure's order.", "The formation energy is relative to fcc Sr (ferromagnetic in r²SCAN, unlike the real metal; the moments lower that metal by about 8 meV per Sr atom), fcc Th, bcc Nb and O₂ molecules.", "Our list of phases has no other structure of this formula, so none was compared.", "Thorium has no stable isotope, so this crystal is radioactive.", "In a wide-gap oxide of Ti, V, Nb, Ta, Mo or W, the gap in r²SCAN is typically 0 to 15% below the measured edge of absorption, by our tests."], "structure": {"cell": {"a": 5.373, "c": 11.512}, "sites": [["Sr", "2a", 0, 0, 0], ["Th", "2c", 0, 0.5, 0.25], ["Nb", "2b", 0, 0, 0.5], ["Nb", "2d", 0, 0.5, 0.75], ["O", "8g", 0.1548, 0.2434, 0.4093], ["O", "8g", 0.1733, 0.7443, 0.8322]], "relaxed_in": "r²SCAN", "before_relaxation": {"source": "a calculated one from the Alexandria database", "space_group": "I-4", "cell": {"a": 5.425, "c": 11.669}, "sites": [["Sr", "2a", 0, 0, 0], ["Th", "2c", 0, 0.5, 0.25], ["Nb", "2b", 0, 0, 0.5], ["Nb", "2d", 0, 0.5, 0.75], ["O", "8g", 0.1525, 0.2466, 0.4091], ["O", "8g", 0.1733, 0.7473, 0.8316]]}}, "values": {"formation_energy_eV_per_atom": -3.377, "energy_above_hull_meV_per_atom": 20, "cohesive_energy_eV_per_atom": 6.99, "band_gap_eV": 4.54, "gap_is_direct": false, "least_direct_gap_eV": 4.58, "density_g_per_cm3": 6.33, "volume_Å3_per_atom": 13.85, "magnetic_order": "none", "formation_energy_with_spin_orbit_eV_per_atom": -3.377, "band_gap_with_spin_orbit_eV": 4.51, "least_direct_gap_with_spin_orbit_eV": 4.57, "dimensions_of_bonding": 3, "is_polar": false, "nearest_neighbours_Å": {"Nb–O": 1.87, "Th–O": 2.42, "Sr–O": 2.54}, "neighbours": {"Sr": "8 O (4 at 2.54 and 4 at 2.55 Å) [SrO₈ triangular dodecahedron]", "Th": "8 O (4 at 2.42 and 4 at 2.44 Å) [ThO₈ triangular dodecahedron]", "Nb1": "4 O at 1.87 Å [NbO₄ tetrahedron]", "Nb2": "4 O at 1.87 Å [NbO₄ tetrahedron, angles 105 to 119°]", "O1": "1 Nb at 1.87 Å, 1 Th at 2.44 Å and 1 Sr at 2.54 Å", "O2": "1 Nb at 1.87 Å, 1 Th at 2.42 Å and 1 Sr at 2.55 Å"}, "shortest_distances_of_other_pairs_Å": {"Sr–Nb": 3.8, "Th–Nb": 3.8, "Sr–Th": 3.94, "Nb–Nb": 3.94}, "lowest_mixture_of_other_formulas": [{"formula": "SrNb2O6", "space_group": "P2_1/c", "share_of_atoms": 0.75, "formation_energy_eV_per_atom": -3.131, "structure_is_from": "the Materials Project"}, {"formula": "ThO2", "space_group": "Fm-3m", "share_of_atoms": 0.25, "formation_energy_eV_per_atom": -4.194, "structure_is_from": "the Materials Project"}], "energy_above_that_mixture_meV_per_atom": 20}, "notes_on_the_results": {"notes": ["Through its 8 O, Sr shares edges with 4 Th, and corners with 8 Nb. Through its 8 O, Th shares edges with 4 Sr, and corners with 8 Nb. Through its 4 O, each Nb shares corners with 4 Sr and 4 Th.", "No moments survive from a start with parallel spins.", "The band gap is indirect, from a point near k = (0.33, 0.03, 1) to the zone-boundary point k = (0, 0, 1). The least direct gap lies at the zone-boundary point k = (0, 0, 1). Here k is in the reciprocal axes of the conventional cell."]}, "run_times": {"relaxation_and_ground_state": ["The learned potential PET-MAD, first guess at the structure, which DFT may not use (12 atoms): 9 s on 4 vCPUs (AMD EPYC).", "Our DFT code, r²SCAN single point, 3 runs (12 atoms): from 8 s (32 k-points) to 21 s (245 k-points) on 4 vCPUs (Intel Xeon), summing to 42 s.", "Our DFT code, r²SCAN relaxation (12 atoms, 75 k-points, 6 steps): 19 s on 4 vCPUs (Intel Xeon).", "Our DFT code, r²SCAN single point with band energies, 2 runs (12 atoms, 75 k-points): 19 s (bands at 13 k-points) and 33 s (bands at 82 k-points) on 4 vCPUs (Intel Xeon).", "Our DFT code, r²SCAN+SOC single point with band energies (12 atoms, 32 k-points, bands at 9 k-points): 33 s on 4 vCPUs (Intel Xeon).", "Together these used 10 vCPU-minutes."]}}